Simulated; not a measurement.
{"formula": "Ga3AsTeSe2", "space_group": "Cm", "property": "Seebeck coefficient against doping and temperature", "of": {"carriers": "electrons"}, "method": {"name": "Boltzmann equation at a constant relaxation time, on HSE06's bands with spin–orbit coupling, as our own script fitted them to its levels and r²SCAN's", "program": "The DFT code and BoltzTraP2 26.3.1", "known_error": "In our tests on 16 doped crystals with gaps under 1 eV in r²SCAN, it missed 66 measured coefficients by 20 μV/K in the median, and nine in ten by under 70."}, "notes": ["BoltzTraP2 interpolated the bands from 270 k-points that symmetry leaves distinct, and misses further points near the edges by about 1 meV.", "Each mass is that of one parabolic band with as many electrons and the same conductivity or Seebeck coefficient. Those are of the electrons alone, and count the undoped crystal's own among them.", "The values without an axis are for grains of all orientations side by side. In so low a symmetry the axes are the conductivity's principal ones, which are found anew at each doping and temperature.", "While one sign of carrier conducts, the coefficient depends on how the relaxation time changes with energy, and not on its length. The second set of values has scattering in proportion to the density of states, which in doped crystals missed measurements by more, nearly always falling short, and sometimes had the wrong sign.", "Doping only moves the Fermi level in the static crystal's bands, which is crude at 10²¹ per cm³. Phonon drag and polarons are left out, and whether the crystal can be so doped or so heated isn't calculated."], "caution": "Some of these results are doubtful; see the notes after them.", "structure": {"cell": {"a": 13.237, "b": 3.976, "c": 6.844, "beta": 98.49}, "sites": [["Ga", "2a", 0, 0, 0], ["Ga", "2a", 0.2351, 0, 0.7787], ["Ga", "2a", 0.4878, 0, 0.5057], ["As", "2a", 0.4241, 0, 0.8233], ["Te", "2a", 0.6863, 0, 0.53], ["Se", "2a", 0.1786, 0, 0.0853], ["Se", "2a", 0.9208, 0, 0.3093]], "relaxed_in": "r²SCAN+rVV10", "starting_structure": "a calculated one, made by putting other elements into a structure from the Materials Project or the Crystallography Open Database and relaxing it with the learned potential PET-OMat"}, "values": {"net_doping_per_cm3": [1e+18, 1e+19, 1e+20, 1e+21], "seebeck_coefficient_microvolt_per_K": {"300 K": [-236, -83, -41, null], "600 K": [-329, -153, -77, null], "900 K": [-393, -217, -113, null]}, "seebeck_coefficient_with_scattering_by_density_of_states_microvolt_per_K": {"300 K": [-185, -46, 18, null], "600 K": [-267, -93, 13, null], "900 K": [-318, -134, -3, null]}, "seebeck_coefficient_by_axis_microvolt_per_K": {"best conducting": {"300 K": [-236, -85, -48, null], "600 K": [-332, -158, -90, null], "900 K": [-399, -228, -128, null]}, "second": {"300 K": [-239, -85, -39, null], "600 K": [-332, -156, -74, null], "900 K": [-397, -218, -108, null]}, "third": {"300 K": [-232, -78, -24, null], "600 K": [-318, -140, -46, null], "900 K": [-375, -192, -76, null]}}, "conductivity_over_relaxation_time_1e18_per_ohm_m_s": {"300 K": [0.21, 1.9, 12, null], "600 K": [0.19, 1.8, 12, null], "900 K": [0.17, 1.6, 12, null]}, "conductivity_over_relaxation_time_by_axis_1e18_per_ohm_m_s": {"best conducting": {"300 K": [0.25, 2.3, 17, null], "600 K": [0.23, 2.1, 16, null], "900 K": [0.21, 2.0, 16, null]}, "second": {"300 K": [0.24, 2.2, 15, null], "600 K": [0.22, 2.1, 15, null], "900 K": [0.2, 1.9, 14, null]}, "third": {"300 K": [0.14, 1.2, 5.6, null], "600 K": [0.12, 1.1, 5.2, null], "900 K": [0.1, 0.9, 4.7, null]}}, "undoped_seebeck_coefficient_microvolt_per_K": {"600 K": -402, "900 K": -294}, "undoped_seebeck_coefficient_with_scattering_by_density_of_states_microvolt_per_K": {"600 K": -714, "900 K": -480}, "undoped_seebeck_coefficient_by_axis_microvolt_per_K": {"best conducting": {"600 K": -171, "900 K": -140}, "second": {"600 K": -565, "900 K": -408}, "third": {"600 K": -696, "900 K": -485}}, "undoped_conductivity_over_relaxation_time_1e18_per_ohm_m_s": {"600 K": 0.00084, "900 K": 0.024}, "undoped_conductivity_over_relaxation_time_by_axis_1e18_per_ohm_m_s": {"best conducting": {"600 K": 0.0012, "900 K": 0.035}, "second": {"600 K": 0.00089, "900 K": 0.026}, "third": {"600 K": 0.00044, "900 K": 0.012}}, "undoped_carriers_of_each_sign_per_cm3": {"600 K": 3400000000000000.0, "900 K": 1.1e+17}, "fermi_level_above_the_conduction_band_bottom_eV": {"300 K": [0.0, 0.12, 0.4, null], "600 K": [-0.06, 0.09, 0.38, null], "900 K": [-0.15, 0.05, 0.35, null]}, "conductivity_mass_in_electron_masses": {"300 K": [0.14, 0.15, 0.23, null], "600 K": [0.15, 0.16, 0.23, null], "900 K": [0.17, 0.18, 0.24, null]}, "seebeck_mass_in_electron_masses": {"300 K": [0.13, 0.14, 0.29, null], "600 K": [0.14, 0.15, 0.29, null], "900 K": [0.16, 0.17, 0.3, null]}, "highest_power_factor_over_relaxation_time_1e10_W_per_m_K2_s": {"300 K": 2.5, "600 K": 8.6, "900 K": 18}, "doping_at_that_power_factor_per_cm3": {"300 K": 2e+20, "600 K": 2e+20, "900 K": 2e+20}, "seebeck_coefficient_at_that_power_factor_microvolt_per_K": {"300 K": -37, "600 K": -64, "900 K": -91}, "with_a_coefficient_of_at_least_100_microvolt_per_K": {"highest_power_factor_over_relaxation_time_1e10_W_per_m_K2_s": {"300 K": 1.5, "600 K": 4.5, "900 K": 17}, "doping_at_that_power_factor_per_cm3": {"300 K": 4e+18, "600 K": 3e+19, "900 K": 2e+20}, "seebeck_coefficient_at_that_power_factor_microvolt_per_K": {"300 K": -138, "600 K": -101, "900 K": -101}}, "gap_of_these_bands_eV": 0.85}, "ground_state": {"method": "r²SCAN+rVV10", "program": "dft", "energy_above_hull_meV_per_atom": 27, "magnetic_order": "none"}, "notes_on_the_results": {"notes": ["The bands are r²SCAN's, corrected by a fit to HSE06's own levels at 42 k-points. Near the edges the fit misses a point that is left out of it by about 4 meV, on average.", "The bands have a gap of 0.85 eV, against a gap of 0.42 eV in r²SCAN with spin–orbit coupling. HSE06 was made self-consistent on a thin k-mesh, which can widen a narrow gap by about 0.05 eV.", "Within 0.3 eV of their bottom, the conduction bands have minima at Γ (one valley).", "The undoped values hang on the gap, and the coefficient above all on the assumption that electrons and holes have the same relaxation time. At 600 K they hold only for a perfect crystal, since a real one's defects can outnumber so few carriers. At 300 K the gap is too wide for the sums to give them.", "A null Seebeck coefficient at one doping is where the Fermi level would lie over 0.5 eV beyond the gap, which wasn't calculated.", "The highest power factor is sought among the dopings of 10¹⁷ to 10²¹ per cm³ that give the coefficient the carriers' own sign, and leave the Fermi level within 0.5 eV of the gap. At 600 and 900 K it is still rising at one of those limits. At 300, 600 and 900 K its coefficient is under 100 μV/K in size, so the carriers' own conduction of heat would leave a poor thermoelectric.", "The remaining notes are on the crystal's structure and ground state.", "In r²SCAN+rVV10, a gap as narrow as this crystal's is often half the real one, or less."]}, "run_times": {"this_property": ["r²SCAN single point, 2 runs (7 atoms): 13 s (60 k-points) and 23 s (240 k-points) on 4 vCPUs (AMD EPYC).", "r²SCAN single point with band energies (7 atoms, 128 k-points, bands at 180 k-points): 13 s on 16 vCPUs (AMD EPYC).", "r²SCAN single point with band energies (7 atoms, 128 k-points, bands at 15 k-points): 15 s on 4 vCPUs (AMD EPYC).", "r²SCAN+SOC single point with band energies, 5 runs (7 atoms, 120 k-points): from 21 s (bands at 12 k-points) to 56 s (bands at 102 k-points) on 16 vCPUs (Intel Xeon), summing to 3.4 min.", "Gaussian-process model of a hybrid's correction to the bands, 3 runs: 1 to 2 s each on 4 vCPUs (Intel Xeon), summing to 5 s.", "HSE06+SOC single point with band energies, 2 runs (7 atoms, 30 k-points, light settings): 3.7 min (bands at 18 k-points) and 4.3 min (bands at 12 k-points) on 16 vCPUs (Intel Xeon).", "BoltzTraP2, band interpolation and Boltzmann transport (7 atoms, 10 bands, 270 irreducible k-points): 20 s on 4 vCPUs (Intel Xeon).", "BoltzTraP2, band interpolation and search for valleys (7 atoms, 10 bands, 270 irreducible k-points): 15 s on 4 vCPUs (Intel Xeon).", "Together these used 3.2 vCPU-hours."]}}